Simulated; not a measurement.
{"formula": "LaZrNbN3", "space_group": "P2_1/m", "property": "orbital make-up of the electronic states", "method": {"name": "r²SCAN, with Löwdin's projections of the states", "program": "our DFT code", "known_error": "In our tests on 61 crystals, our DFT code and VASP agreed within 0.05 eV on a centre and 1 point on a share nine times in ten, but another choice of orbitals often changes a share by 10 to 60% of itself, and typically moves a centre by 0.1 eV, or by 0.3 for an early metal's d and 0.7 for a metal's p."}, "notes": ["Our DFT code projects the states on free atoms' orbitals, made orthogonal by Löwdin's method, and our own script averages over energy, so counts and shares are approximate.", "A shell's centre is the mean energy of the middle 80% of its filled states, over all its element's atoms, and its marks are the means around their 10% and 90% points. Its count includes its share of the bonds, so a formally empty shell has one too.", "What a shell has below the lowest energy that is counted, as in the 2s bands of N, O and F, is left out, so its count can be short.", "Energies are from the Fermi level, and states are counted down to −12 eV. A shell may have gaps between its marks, so its centre is a mean and needn't be a level. Weight in a distant band can pull a mark far out, and the centre too.", "Densities of states are of both spins, and are converged to about 5%, except beside narrow peaks and in dips. Those at the Fermi level are averaged over about 0.1 eV, so beside a steep edge they take in its tail.", "The rest of the states lies in shells that aren't named, such as most elements' outer s, or in no orbital, as between the atoms. Most metals' empty p shells aren't projected on, so their neighbours' counts and shares take in part of that weight.", "The d shell of La is wide enough to take in part of the neighbours' states, so its weight in the filled states and at the Fermi level can be too high.", "The f shell of La is empty in the free atom, so its count is mixed in from other states, and its weight in the filled states and at the Fermi level depends much on the projection."], "structure": {"cell": {"a": 5.788, "b": 3.328, "c": 8.59, "beta": 103.38}, "sites": [["La", "2e", 0.1444, 0.25, 0.1915], ["Zr", "2e", 0.732, 0.25, 0.4504], ["Nb", "2e", 0.3798, 0.25, 0.8637], ["N", "2e", 0.0665, 0.25, 0.6536], ["N", "2e", 0.5334, 0.25, 0.6505], ["N", "2e", 0.7363, 0.25, 0.0152]], "relaxed_in": "r²SCAN", "starting_structure": "a calculated one from the Alexandria database"}, "values": {"filled_shells": {"La 5d": {"electrons_per_atom": 1.6, "centre_eV": -3.39, "lower_mark_eV": -5.5, "upper_mark_eV": -0.6}, "La 4f": {"electrons_per_atom": 0.3, "centre_eV": -2.47, "lower_mark_eV": -5.0, "upper_mark_eV": -0.3}, "Zr 4d": {"electrons_per_atom": 2.3, "centre_eV": -3.52, "lower_mark_eV": -5.5, "upper_mark_eV": -0.6}, "Nb 4d": {"electrons_per_atom": 3.4, "centre_eV": -3.19, "lower_mark_eV": -5.6, "upper_mark_eV": -0.4}, "N 2p": {"electrons_per_atom": 4.0, "centre_eV": -4.06, "lower_mark_eV": -5.5, "upper_mark_eV": -2.3}}, "states_at_the_fermi_level_per_eV_per_atom": 0.32, "mean_states_per_eV_per_atom_in_ranges_from_the_fermi_level": {"−1.5 to 0 eV": 0.33, "−0.3 to 0 eV": 0.34, "0 to 0.3 eV": 0.32, "0 to 1.5 eV": 0.29}, "shares_at_the_fermi_level_percent": {"Nb 4d": 46, "N 2p": 18, "Zr 4d": 18, "La 5d": 10, "La 4f": 4, "the rest": 4}, "states_at_the_fermi_level_per_eV_per_atom_of_its_element": {"La 5d": 0.19, "La 4f": 0.082, "Zr 4d": 0.33, "Nb 4d": 0.87, "N 2p": 0.12}}, "ground_state": {"method": "r²SCAN", "program": "our DFT code", "energy_above_hull_meV_per_atom": 18, "magnetic_order": "none"}, "notes_on_the_results": {"notes": ["Within 1.5 eV of the Fermi level the density of states, per eV and atom and averaged over about 0.1 eV, is highest (0.53) at +1.45 eV. Within 1.5 eV of the Fermi level it is lowest (0.064) at the lower end of that range."]}, "run_times": {"this_property": ["Our DFT code, r²SCAN single point with density of states (12 atoms, 385 k-points, 1,920-point k-mesh for the density of states): 37 s on 16 vCPUs (AMD EPYC)."]}}